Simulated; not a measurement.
{"formula": "AgPuH2Br8", "space_group": "P-1", "property": "Bader charges", "method": {"name": "r²SCAN+rVV10, with Bader's analysis of the density", "program": "our DFT code", "known_error": "In our tests on over 100 crystals, our DFT code's and VASP's mean charges of an element differed by 0.01 e in the median, and by about 0.3 e at most, in perchlorates, where our DFT code's match a calculation with all the electrons."}, "notes": ["Sites are numbered by element in the order of the structure's list, and are given only where an element's atoms differ by 0.05 e or more.", "A Bader charge is not an oxidation state: in a salt it's usually smaller, and in an alloy it also counts how the atoms share the space.", "Our own script averages the atoms' charges, and gives any maximum of the density on a bond between two like atoms of a non-metal or metalloid to those atoms.", "The values leave out spin–orbit coupling.", "The remaining notes are on the crystal's structure and ground state.", "A partly filled 5f shell has several states in r²SCAN, and a calculation can end in one that is up to 0.1 eV per atom above the lowest, with another gap and another ranking of the magnetic orders.", "r²SCAN puts the filled 5f levels of plutonium too high and the empty ones too low, so the real gap may be much wider than r²SCAN's, as it was by 1.5 to 2 eV in our tests of three dioxides.", "r²SCAN+rVV10 can choose the wrong magnetic order, or give one to a crystal that really has none."], "caution": "The crystal's structure or ground state is in some doubt; see the notes after the results.", "structure": {"cell": {"a": 6.457, "b": 7.464, "c": 6.972, "alpha": 90.08, "beta": 88.66, "gamma": 90.02}, "sites": [["Ag", "1a", 0, 0, 0], ["Pu", "1c", 0, 0.5, 0], ["H", "2i", 0.2592, 0.19, 0.3501], ["Br", "2i", 0.2538, 0.2419, 0.8374], ["Br", "2i", 0.2502, 0.7574, 0.8328], ["Br", "2i", 0.2492, 0.5026, 0.3114], ["Br", "2i", 0.2592, 0.9956, 0.3479]], "relaxed_in": "r²SCAN+rVV10", "starting_structure": "a calculated one from the Alexandria database"}, "values": {"mean_charges_e": {"Ag": 0.64, "Pu": 2.04, "H": 0.2, "Br": -0.38}, "charges_of_unlike_sites_e": {"Br1": -0.42, "Br2": -0.42, "Br3": -0.51, "Br4": -0.19}, "mean_basin_volumes_Å3": {"Ag": 18.0, "Pu": 18.8, "H": 5.1, "Br": 36.0}}, "ground_state": {"method": "r²SCAN+rVV10", "program": "our DFT code", "energy_above_hull_meV_per_atom": 20, "magnetic_order": "ferrimagnetic", "kind_of_order_is_decided_in_this_method": false}, "notes_on_the_results": {"notes": ["The remaining notes are on the crystal's structure and ground state.", "The ground state's moments on plutonium are the spins alone, without the orbital moments that spin–orbit coupling brings. The real moments on plutonium, and their order, may be quite different, or they may vanish.", "The magnetic order is undecided, since the lowest states are too close to rank with confidence.", "The gap depends on the order: in r²SCAN+rVV10 and on the same k-points, another state, with opposed spins and no net moment, has a gap that is 0.09 eV wider."]}, "run_times": {"this_property": ["Our DFT code, r²SCAN+rVV10 single point with Bader charges (12 atoms, 120 k-points, spin-polarised): 1.7 min on 16 vCPUs (Intel Xeon)."]}}